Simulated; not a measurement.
{"formula": "Ti", "space_group": "P6_3/mmc", "property": "relaxed structure and ground state", "method": {"name": "r²SCAN+rVV10", "program": "dft", "in_general": "The crystal is relaxed with density functional theory in a plane-wave PAW code, using r²SCAN+rVV10, with spin. That is r²SCAN, a meta-GGA functional, with the nonlocal rVV10 term for dispersion forces. DFT starts from a learned potential's guess (PET-MAD or PET-OMat) where that lies near the starting structure, and from the starting structure too where the guess goes far. A few collinear magnetic orders are tried wherever a moment survives, and the relaxation keeps the starting symmetry unless such an order lowers it. All this is at 0 K, for perfectly ordered crystals, without zero-point energy, spin–orbit coupling or a Hubbard U."}, "structure": {"cell": {"a": 2.928, "c": 4.625}, "sites": [["Ti", "2c", "1/3", "2/3", 0.25]], "relaxed_in": "r²SCAN+rVV10", "starting_structure": "a measured one from the Crystallography Open Database", "before_relaxation": {"space_group": "P6_3/mmc", "cell": {"a": 2.95, "c": 4.686}, "sites": [["Ti", "2c", "1/3", "2/3", 0.25]]}}, "values": {"volume_Å3_per_atom": 17.17, "density_g_per_cm3": 4.63, "formation_energy_eV_per_atom": 0.018, "cohesive_energy_eV_per_atom": 4.9, "band_gap_eV": 0.0, "magnetic_order": "none"}, "measured": ["Measured at an unlisted temperature: a = 2.950 Å and c = 4.686 Å (Acta Geologica Sinica 87, 1275, 2013; COD 9017383). The relaxed volume is 2.8% smaller."], "notes_on_the_results": {"notes": ["Relaxed Ti: space group P6_3/mmc, 2 atoms in the primitive cell, 17.17 Å³ per atom, 4.63 g/cm³", "Neighbours: Ti has 12 Ti (6 at 2.86 and 6 at 2.93 Å) [anticuboctahedron].", "Formation energy: 0.018 eV per atom, from ω-Ti (space group P6/mmm, lower in r²SCAN+rVV10 than its usual form).", "Magnetism: no moments. No lower state came from starting with parallel spins.", "Band gap (r²SCAN+rVV10): none, so it is a metal. The density of states at the Fermi level, averaged over about 0.1 eV, is 0.80 per eV per atom."]}, "run_times": {"this_calculation": ["r²SCAN+rVV10 single point, 3 runs (2 atoms): from 2 s (1,764 k-points, light settings) to 7 s (1,764 k-points, spin-polarised, light settings) on 4 vCPUs (AMD EPYC), summing to 12 s.", "r²SCAN+rVV10 relaxation (2 atoms, 3,179 k-points, 6 steps): 12 s on 4 vCPUs (AMD EPYC).", "r²SCAN+rVV10 relaxation (2 atoms, 7,935 k-points, 4 steps): 9 s on 16 vCPUs (Intel Xeon).", "r²SCAN+rVV10 single point with band energies (2 atoms, 1,521 k-points, bands at 424 k-points): 4 s on 4 vCPUs (AMD EPYC).", "Together these used 4.3 vCPU-minutes."]}}